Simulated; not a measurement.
{"formula": "Ba2Ag5Zn5", "space_group": "Amm2", "property": "plasma frequency and Fermi velocity", "method": {"name": "r²SCAN", "program": "The DFT code and BoltzTraP2 26.3.1", "known_error": "In our tests on 28 metals, its plasma frequencies missed the measured ones by 13% in the median and were mostly too high, most of all in the magnets Fe and FeSn, at 1.7 and 2.6 times the measured."}, "notes": ["BoltzTraP2 interpolated the bands from 2477 irreducible k-points. The sums over the Fermi surface are at 300 K, without spin–orbit coupling. The plasma frequency is Drude's, unscreened. All electrons are taken to have one mean free path λ, which isn't calculated. Correlations that make electrons heavier are left out."], "structure": {"cell": {"a": 5.367, "b": 10.822, "c": 8.877}, "sites": [["Ba", "2a", 0, 0, 0], ["Ba", "2b", 0.5, 0, 0.3456], ["Ag", "2a", 0, 0, 0.6078], ["Ag", "4d", 0, 0.1955, 0.3942], ["Ag", "4e", 0.5, 0.1866, 0.9374], ["Zn", "2b", 0.5, 0, 0.7366], ["Zn", "8f", 0.253, 0.2091, 0.6654]], "relaxed_in": "r²SCAN", "starting_structure": "a calculated one, made by putting other elements into a structure from the Materials Project or the Crystallography Open Database and relaxing it with the learned potential PET-OMat"}, "values": {"plasma_frequency_eV": 3.47, "rms_fermi_velocity_1e5_m_per_s": 4.46, "resistivity_times_mean_free_path_1e-16_ohm_m2": 20.5, "lowest_plasma_frequency_eV": 3.13, "highest_plasma_frequency_eV": 3.65, "resistivity_times_mean_free_path_along_best_axis_1e-16_ohm_m2": 18.6, "resistivity_times_mean_free_path_along_worst_axis_1e-16_ohm_m2": 25.2}, "ground_state": {"method": "r²SCAN", "program": "dft", "energy_above_hull_meV_per_atom": 5, "magnetic_order": "none"}, "notes_on_the_results": {"notes": ["The plasma frequency is 3.65 eV along c, 3.60 along a and 3.13 along b, with a root mean square of 3.47. On their own k-mesh, these sums have 0.50 states per eV and atom at the Fermi level.", "The resistivity times λ is 18.6 × 10⁻¹⁶ Ω m² along c, 18.9 along a and 25.2 along b, with a harmonic mean of 20.5."]}, "run_times": {"this_property": ["r²SCAN single point with band energies, 11 runs (12 atoms, 192 k-points): from 17 s (bands at 58 k-points) to 83 s (bands at 943 k-points) on 16 vCPUs (AMD EPYC), summing to 10 min.", "BoltzTraP2, band interpolation and Boltzmann transport, 5 runs (12 atoms, 6 bands): from 5 s (58 irreducible k-points) to 37 s (2,477 irreducible k-points) on 4 vCPUs (AMD EPYC), summing to 63 s.", "Together these used 2.9 vCPU-hours."]}}